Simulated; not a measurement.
{"material": "amorphous Ta₀.₆Si₀.₄O₂.₃ on monolayer MoTe₂", "family": "amorphous insulators on monolayer channels", "design": {"channel": "MoTe2", "host": "Ta", "guest": "Si", "share": 0.4, "nitrogen": 0}, "what": "one periodic stack of amorphous Ta₀.₆Si₀.₄O₂.₃ and monolayer MoTe₂, with two interfaces", "formula": "Mo12Ta26H8O103Si17Te24", "method": "A stack is periodic, with one perfect trigonal prismatic sheet of 12 formula units between the two faces of a film of the insulator. The film was melted and quenched alone by the learned potential PET-MAD, with every mass set to 25 u, and four hydrogens on each face, which extra anions balance (two H₂O in an oxide). Restraints kept it within 21 Å, the anions apart, and each hydrogen on an anion near its face. That potential, with D3's dispersion, laid the sheet on the film and set the stack's height. Then r²SCAN+rVV10 relaxed its atoms for up to about eight steps at Γ, and r²SCAN at one other k-point lined up the sheet and the film's middle by the potentials at their atoms. The insulator's edges are medians over 6 cells of the glass alone, which PET-MAD quenched and r²SCAN relaxed. They are from PBE0 with 1/ε∞ of exact exchange, in one snapshot of PET-MAD's zero-point and 300 K vibrations. The sheet is cut from the 2H crystal, as r²SCAN+rVV10 relaxes that. Its edges are the free sheet's in HSE06, each moved as spin–orbit coupling moves r²SCAN's. The code is our DFT code, but for the crystal, the spin–orbit shifts and the glass's ε∞, which are VASP's.", "check_against_measurements": {"summary": "This method failed its check, against 20 barriers for holes by photoemission on MoS₂ and WS₂ of one or more layers. A change of insulator was 1.31 eV off (root mean square), where 0.5 was allowed and predicting no change gives 1.28. The values were 1.0 eV off, and the worst, one each of TiO₂ and ZnO, 2.5 eV. Three changes of channel on silica were 0.95 eV off, against 0.57. Six conduction edges by internal photoemission were from 0.4 eV too low to 1.4 eV too high. These figures are from before hydrogen was tethered to the anions in the melt. The channel's gap, which the barrier for electrons subtracts, is unchecked, as are the density, the permittivity and the bonds.", "properties": {}}, "caveats": ["The barriers rest on the dipoles of the film's faces, which the potential and the assumed amount of hydrogen set, and the standard errors leave that out. The potential feels no long-range field, and nothing keeps a film unpolarised. So a stack's barriers are for the film's middle, between faces whose own can differ by 2 eV. An insulator that is grown on a sheet may meet it quite differently, and its screening of the sheet's gap isn't included.", "A stack has a gap if r²SCAN gives it over 0.3 eV at its one k-point. The others are averaged in, and the mean is unsound if they are the majority.", "By our own rule, a cell is partly crystallised if its cations' strongest Bragg peak is over half a perfect crystal's. Glassy ones have 0.15 to 0.4 of it, and some lie between.", "The hybrid's gaps of these glasses can miss those of real films by about 2 eV either way. Silica's is 9.9 eV against a measured 8.9 (Afanas'ev and Stesmans, 2000).", "The quick quench leaves defects in some films, such as molecules of water, or silicon with under four anions."], "this_stack": {"electron_barrier_ev": 0.597, "hole_barrier_ev": 4.408, "r2scan_gap_at_one_k_point_ev": 1.224}, "mean_of_all_stacks": {"electron_barrier_ev": 0.659, "hole_barrier_ev": 4.347, "percent_with_a_gap": 93.75}, "partly_crystallised": false, "strongest_bragg_peak_of_the_cations": 0.155, "closest_pair_across_without_hydrogen": {"atoms": "Te–O", "angstrom": 3.01}, "hydrogens_on_no_anion": 0, "oxygens_with_two_or_more_hydrogens": 1, "silicons_with_under_four_anions": 0, "quench_ps": 14.1, "structure_from_learned_potential": {"lattice_angstrom": [[12.271, 0.0, 0.0], [-6.135, 10.627, 0.0], [0.0, 0.0, 26.196]], "sites_fractional": [["Mo", 0.177, 0.6831, 0.0679], ["Te", 0.8437, 0.349, 0.0], ["Te", 0.8417, 0.3508, 0.1363], ["Mo", 0.3421, 0.0156, 0.0682], ["Te", 0.0104, 0.6839, 0.9992], ["Te", 0.0102, 0.6849, 0.1353], ["Mo", 0.1791, 0.1835, 0.0704], ["Te", 0.8427, 0.8518, 0.999], ["Te", 0.8425, 0.8509, 0.1354], ["Mo", 0.3422, 0.5164, 0.0691], ["Te", 0.0154, 0.1861, 0.0026], ["Te", 0.0097, 0.1834, 0.1378], ["Mo", 0.5083, 0.8488, 0.069], ["Te", 0.1766, 0.5158, 0.9997], ["Te", 0.1762, 0.5178, 0.138], ["Mo", 0.5097, 0.3502, 0.0684], ["Te", 0.1779, 0.0187, 0.9995], ["Te", 0.1758, 0.014, 0.1379], ["Mo", 0.6754, 0.6837, 0.0675], ["Te", 0.3424, 0.3493, 0.0006], ["Te", 0.3453, 0.3513, 0.1383], ["Mo", 0.8429, 0.018, 0.0683], ["Te", 0.5069, 0.6823, 0.9996], ["Te", 0.5102, 0.6829, 0.1373], ["Mo", 0.6749, 0.1828, 0.0682], ["Te", 0.3433, 0.8495, 0.9994], ["Te", 0.3416, 0.849, 0.1373], ["Mo", 0.8431, 0.5174, 0.0676], ["Te", 0.5084, 0.1822, 0.9995], ["Te", 0.5082, 0.1827, 0.1365], ["Mo", 0.0106, 0.852, 0.0674], ["Te", 0.6756, 0.5163, 0.9992], ["Te", 0.6771, 0.5182, 0.1362], ["Mo", 0.0111, 0.3517, 0.0695], ["Te", 0.6737, 0.015, 0.0005], ["Te", 0.6761, 0.0173, 0.137], ["O", 0.6331, 0.012, 0.3793], ["O", 0.2829, 0.7687, 0.7851], ["O", 0.8585, 0.5418, 0.2276], ["O", 0.6117, 0.4518, 0.5077], ["O", 0.4008, 0.6399, 0.6613], ["O", 0.8895, 0.1959, 0.3946], ["Si", 0.9755, 0.4424, 0.7561], ["O", 0.5894, 0.38, 0.3961], ["O", 0.049, 0.9488, 0.7498], ["O", 0.5483, 0.1154, 0.6368], ["O", 0.5162, 0.4269, 0.2867], ["Si", 0.1967, 0.7143, 0.5015], ["O", 0.2487, 0.3423, 0.6777], ["O", 0.6282, 0.2548, 0.2607], ["O", 0.7912, 0.8143, 0.5804], ["Ta", 0.3018, 0.8626, 0.7231], ["Si", 0.8608, 0.0314, 0.8534], ["O", 0.5605, 0.6091, 0.5554], ["Ta", 0.0406, 0.9466, 0.4986], ["O", 0.0037, 0.5273, 0.705], ["O", 0.9389, 0.0212, 0.5046], ["O", 0.7848, 0.085, 0.2978], ["O", 0.873, 0.5638, 0.4242], ["O", 0.8413, 0.417, 0.7783], ["O", 0.5449, 0.4721, 0.6577], ["O", 0.2196, 0.723, 0.5622], ["O", 0.8892, 0.7728, 0.2399], ["O", 0.3003, 0.5168, 0.753], ["O", 0.1222, 0.9117, 0.345], ["O", 0.0529, 0.6131, 0.4883], ["O", 0.7345, 0.8721, 0.3967], ["Ta", 0.3563, 0.2356, 0.3946], ["O", 0.7622, 0.5909, 0.5973], ["O", 0.2651, 0.6926, 0.3127], ["O", 0.4843, 0.7375, 0.7937], ["O", 0.7873, 0.1136, 0.4801], ["Ta", 0.8201, 0.1339, 0.7357], ["Ta", 0.8815, 0.2877, 0.4543], ["O", 0.5074, 0.2445, 0.7071], ["O", 0.2487, 0.1535, 0.7205], ["O", 0.6116, 0.3245, 0.5923], ["Ta", 0.617, 0.8917, 0.8089], ["O", 0.7392, 0.8869, 0.8544], ["O", 0.811, 0.0896, 0.8099], ["Ta", 0.1175, 0.3426, 0.5604], ["O", 0.5577, 0.6096, 0.3486], ["O", 0.1191, 0.7803, 0.7228], ["Si", 0.6674, 0.2544, 0.6265], ["Ta", 0.5988, 0.3406, 0.3174], ["O", 0.634, 0.8224, 0.6433], ["O", 0.12, 0.6921, 0.3942], ["O", 0.8091, 0.0521, 0.5748], ["O", 0.1835, 0.1204, 0.3921], ["O", 0.2555, 0.4194, 0.5119], ["O", 0.7492, 0.5008, 0.3192], ["O", 0.6662, 0.4781, 0.7431], ["O", 0.1656, 0.2262, 0.583], ["O", 0.4738, 0.7883, 0.4071], ["Ta", 0.5851, 0.4599, 0.5891], ["Ta", 0.3599, 0.015, 0.4891], ["O", 0.4572, 0.6035, 0.4603], ["O", 0.5501, 0.2556, 0.8024], ["O", 0.2075, 0.0525, 0.5053], ["O", 0.3173, 0.9457, 0.6559], ["O", 0.3475, 0.1589, 0.6234], ["O", 0.8351, 0.7396, 0.3393], ["Si", 0.8388, 0.171, 0.61], ["Ta", 0.8809, 0.6457, 0.2858], ["O", 0.9863, 0.2719, 0.6111], ["Ta", 0.5361, 0.7574, 0.7012], ["O", 0.7659, 0.2411, 0.5895], ["O", 0.3355, 0.0001, 0.8951], ["O", 0.9344, 0.0562, 0.725], ["O", 0.2599, 0.8875, 0.2696], ["O", 0.384, 0.3383, 0.4551], ["O", 0.3581, 0.3729, 0.359], ["O", 0.9971, 0.0513, 0.8385], ["O", 0.2888, 0.5605, 0.3874], ["Ta", 0.2079, 0.8086, 0.3352], ["Ta", 0.3006, 0.6669, 0.6102], ["O", 0.5464, 0.9859, 0.8344], ["O", 0.4037, 0.1427, 0.4423], ["Si", 0.404, 0.0619, 0.62], ["Si", 0.4438, 0.4849, 0.3198], ["O", 0.4159, 0.3796, 0.5669], ["Si", 0.0712, 0.6671, 0.682], ["O", 0.4367, 0.204, 0.339], ["Ta", 0.1215, 0.1058, 0.7855], ["Si", 0.2816, 0.3831, 0.7378], ["O", 0.2956, 0.6048, 0.8691], ["O", 0.7372, 0.3346, 0.6768], ["O", 0.1696, 0.2779, 0.774], ["O", 0.454, 0.7615, 0.5739], ["O", 0.421, 0.3915, 0.7484], ["O", 0.2158, 0.6967, 0.6662], ["O", 0.0082, 0.9015, 0.4299], ["O", 0.2909, 0.6759, 0.4747], ["O", 0.6768, 0.9215, 0.7419], ["Ta", 0.8039, 0.0379, 0.3648], ["O", 0.9966, 0.687, 0.6365], ["Ta", 0.6218, 0.7786, 0.5708], ["Ta", 0.6796, 0.3261, 0.7466], ["O", 0.2633, 0.1314, 0.8189], ["Ta", 0.4015, 0.1814, 0.7621], ["O", 0.9984, 0.319, 0.5083], ["O", 0.0698, 0.0349, 0.6523], ["O", 0.7199, 0.2806, 0.3495], ["O", 0.4764, 0.9745, 0.46], ["Si", 0.4907, 0.9271, 0.4022], ["O", 0.8823, 0.8225, 0.6745], ["Si", 0.2548, 0.5594, 0.3267], ["O", 0.1979, 0.4976, 0.5953], ["Ta", 0.8916, 0.751, 0.6094], ["O", 0.9537, 0.0151, 0.3551], ["O", 0.9922, 0.44, 0.4196], ["Ta", 0.7581, 0.2299, 0.29], ["O", 0.12, 0.4382, 0.3161], ["O", 0.3659, 0.0146, 0.7599], ["O", 0.6786, 0.8783, 0.5104], ["O", 0.5802, 0.6373, 0.7268], ["Si", 0.9737, 0.9579, 0.7002], ["O", 0.7597, 0.3361, 0.4661], ["O", 0.4462, 0.8484, 0.7078], ["Si", 0.3739, 0.6552, 0.4319], ["O", 0.7095, 0.6257, 0.4394], ["Ta", 0.2695, 0.6137, 0.8043], ["Si", 0.8033, 0.0168, 0.5151], ["O", 0.3594, 0.5374, 0.2942], ["O", 0.8657, 0.0993, 0.907], ["O", 0.8969, 0.3565, 0.2647], ["Ta", 0.4221, 0.4607, 0.5021], ["O", 0.0885, 0.507, 0.7966], ["O", 0.369, 0.9135, 0.3707], ["O", 0.2207, 0.8514, 0.4814], ["Ta", 0.2218, 0.1887, 0.6461], ["O", 0.4022, 0.0367, 0.5583], ["Ta", 0.7041, 0.459, 0.4484], ["O", 0.6902, 0.1678, 0.751], ["O", 0.7855, 0.1138, 0.6654], ["O", 0.9992, 0.8245, 0.5494], ["Si", 0.5564, 0.4966, 0.7194], ["O", 0.9508, 0.3018, 0.7394], ["Si", 0.013, 0.5815, 0.4278], ["Si", 0.0625, 0.9834, 0.3754], ["O", 0.0355, 0.6798, 0.3041], ["Ta", 0.7074, 0.7118, 0.3827], ["H", 0.8724, 0.4714, 0.2357], ["H", 0.9, 0.8496, 0.2543], ["H", 0.2986, 0.8558, 0.2466], ["H", 0.0527, 0.4374, 0.2966], ["H", 0.5746, 0.072, 0.8242], ["H", 0.8986, 0.1886, 0.9042], ["H", 0.3098, 0.0445, 0.8721], ["H", 0.3752, 0.9664, 0.8736]]}, "structure_after_r2scan": {"lattice_angstrom": [[12.271, 0.0, 0.0], [-6.135, 10.627, 0.0], [0.0, 0.0, 26.196]], "sites_fractional": [["Mo", 0.1751, 0.7164, 0.0701], ["Te", 0.8429, 0.3861, 0.0022], ["Te", 0.8406, 0.3835, 0.1355], ["Mo", 0.3411, 0.0533, 0.0696], ["Te", 0.0104, 0.7203, 0.0012], ["Te", 0.0109, 0.7207, 0.1384], ["Mo", 0.1782, 0.2177, 0.071], ["Te", 0.8418, 0.8856, 0.0035], ["Te", 0.8434, 0.8887, 0.1375], ["Mo", 0.3416, 0.5542, 0.0709], ["Te", 0.0141, 0.2233, 0.004], ["Te", 0.0114, 0.2212, 0.1393], ["Mo", 0.5131, 0.8868, 0.0715], ["Te", 0.1776, 0.5536, 0.0005], ["Te", 0.176, 0.5535, 0.1405], ["Mo", 0.5123, 0.3875, 0.07], ["Te", 0.1761, 0.0531, 0.0006], ["Te", 0.1771, 0.052, 0.1401], ["Mo", 0.6739, 0.7163, 0.0711], ["Te", 0.3437, 0.3873, 0.0025], ["Te", 0.3449, 0.387, 0.1389], ["Mo", 0.8419, 0.0562, 0.0704], ["Te", 0.5096, 0.7195, 0.0022], ["Te", 0.5094, 0.7183, 0.1402], ["Mo", 0.672, 0.215, 0.0694], ["Te", 0.3445, 0.8848, 0.0024], ["Te", 0.3423, 0.8857, 0.1377], ["Mo", 0.8421, 0.5555, 0.07], ["Te", 0.5082, 0.2192, 0.0006], ["Te", 0.5076, 0.2186, 0.1382], ["Mo", 0.013, 0.8882, 0.0702], ["Te", 0.6764, 0.5538, 0.0009], ["Te", 0.6765, 0.5518, 0.1399], ["Mo", 0.014, 0.3896, 0.0704], ["Te", 0.6744, 0.051, 0.0012], ["Te", 0.6774, 0.0557, 0.1405], ["O", 0.63, 0.0065, 0.3803], ["O", 0.2856, 0.767, 0.7855], ["O", 0.863, 0.5299, 0.2312], ["O", 0.613, 0.44, 0.5081], ["O", 0.4017, 0.6305, 0.6601], ["O", 0.8878, 0.1957, 0.3903], ["Si", 0.9783, 0.4333, 0.755], ["O", 0.5862, 0.3669, 0.395], ["O", 0.0595, 0.9433, 0.7477], ["O", 0.5514, 0.1083, 0.6377], ["O", 0.5091, 0.4159, 0.2848], ["Si", 0.1949, 0.7092, 0.5022], ["O", 0.253, 0.3377, 0.6756], ["O", 0.6259, 0.2513, 0.2562], ["O", 0.7927, 0.8064, 0.5818], ["Ta", 0.2995, 0.8528, 0.7217], ["Si", 0.8611, 0.0133, 0.8528], ["O", 0.5676, 0.6032, 0.5547], ["Ta", 0.0457, 0.9455, 0.501], ["O", 0.0034, 0.5125, 0.7021], ["O", 0.9445, 0.0207, 0.5096], ["O", 0.7768, 0.0687, 0.2977], ["O", 0.8694, 0.555, 0.4241], ["O", 0.8452, 0.4104, 0.7775], ["O", 0.55, 0.4648, 0.6577], ["O", 0.2198, 0.7153, 0.5629], ["O", 0.8556, 0.7499, 0.2408], ["O", 0.3027, 0.5115, 0.7501], ["O", 0.1231, 0.9087, 0.3483], ["O", 0.05, 0.6099, 0.4894], ["O", 0.7306, 0.8639, 0.3954], ["Ta", 0.3598, 0.2303, 0.3936], ["O", 0.7651, 0.5832, 0.5957], ["O", 0.2567, 0.6811, 0.3152], ["O", 0.4844, 0.733, 0.7888], ["O", 0.7915, 0.1018, 0.4755], ["Ta", 0.8204, 0.1238, 0.7363], ["Ta", 0.8825, 0.2807, 0.4514], ["O", 0.5097, 0.2366, 0.7082], ["O", 0.2535, 0.1489, 0.7188], ["O", 0.6132, 0.3162, 0.5922], ["Ta", 0.6204, 0.8862, 0.8086], ["O", 0.7402, 0.8685, 0.8494], ["O", 0.8126, 0.0738, 0.809], ["Ta", 0.1171, 0.3306, 0.5581], ["O", 0.5578, 0.6032, 0.3459], ["O", 0.1167, 0.765, 0.722], ["Si", 0.6698, 0.2481, 0.6272], ["Ta", 0.5961, 0.3312, 0.3132], ["O", 0.6323, 0.8151, 0.642], ["O", 0.1171, 0.6885, 0.3954], ["O", 0.788, 0.0348, 0.5729], ["O", 0.1855, 0.1177, 0.3938], ["O", 0.2572, 0.4099, 0.5109], ["O", 0.7416, 0.4942, 0.3198], ["O", 0.6694, 0.4727, 0.7437], ["O", 0.1716, 0.2191, 0.5812], ["O", 0.4698, 0.7802, 0.4069], ["Ta", 0.588, 0.4525, 0.5889], ["Ta", 0.3622, 0.0103, 0.4898], ["O", 0.456, 0.5998, 0.462], ["O", 0.5526, 0.2502, 0.8024], ["O", 0.2124, 0.051, 0.5074], ["O", 0.3159, 0.939, 0.6552], ["O", 0.3548, 0.1558, 0.6229], ["O", 0.8376, 0.7322, 0.3432], ["Si", 0.8351, 0.1564, 0.6094], ["Ta", 0.874, 0.6373, 0.2849], ["O", 0.9843, 0.2482, 0.6077], ["Ta", 0.5361, 0.7503, 0.7006], ["O", 0.7701, 0.2361, 0.5911], ["O", 0.3778, 0.0079, 0.8747], ["O", 0.9433, 0.0503, 0.725], ["O", 0.2607, 0.8836, 0.2715], ["O", 0.391, 0.3356, 0.4547], ["O", 0.3607, 0.3683, 0.3598], ["O", 0.9998, 0.0406, 0.8369], ["O", 0.286, 0.5504, 0.3889], ["Ta", 0.2046, 0.8027, 0.3351], ["Ta", 0.3001, 0.6541, 0.6089], ["O", 0.5645, 0.9832, 0.8389], ["O", 0.4052, 0.1369, 0.4426], ["Si", 0.4074, 0.056, 0.6202], ["Si", 0.4417, 0.4778, 0.3185], ["O", 0.4182, 0.3759, 0.5673], ["Si", 0.0712, 0.6535, 0.6805], ["O", 0.4341, 0.1958, 0.3374], ["Ta", 0.1225, 0.0997, 0.7837], ["Si", 0.2845, 0.3771, 0.736], ["O", 0.301, 0.5942, 0.8654], ["O", 0.7378, 0.3293, 0.6773], ["O", 0.1716, 0.272, 0.7715], ["O", 0.4526, 0.7455, 0.5717], ["O", 0.4238, 0.387, 0.7475], ["O", 0.2168, 0.6866, 0.6652], ["O", 0.009, 0.9005, 0.4329], ["O", 0.2867, 0.6687, 0.4747], ["O", 0.6754, 0.9174, 0.74], ["Ta", 0.7999, 0.0313, 0.3646], ["O", 0.9976, 0.6754, 0.6351], ["Ta", 0.6253, 0.7725, 0.5692], ["Ta", 0.6809, 0.3194, 0.7477], ["O", 0.2661, 0.131, 0.8174], ["Ta", 0.4027, 0.1719, 0.7633], ["O", 0.9992, 0.3073, 0.5062], ["O", 0.0745, 0.0283, 0.6503], ["O", 0.7122, 0.2663, 0.3438], ["O", 0.4756, 0.9655, 0.4611], ["Si", 0.4878, 0.9198, 0.4026], ["O", 0.8882, 0.8153, 0.6744], ["Si", 0.2492, 0.5488, 0.3284], ["O", 0.1926, 0.4852, 0.5941], ["Ta", 0.8948, 0.743, 0.6091], ["O", 0.9538, 0.0116, 0.3578], ["O", 0.9943, 0.4373, 0.4211], ["Ta", 0.7511, 0.215, 0.2843], ["O", 0.1137, 0.4263, 0.3207], ["O", 0.3665, 0.0059, 0.7583], ["O", 0.6848, 0.8655, 0.5071], ["O", 0.5838, 0.6322, 0.7254], ["Si", 0.9811, 0.9517, 0.6991], ["O", 0.7577, 0.3242, 0.4632], ["O", 0.442, 0.8379, 0.7049], ["Si", 0.3709, 0.6481, 0.4324], ["O", 0.7001, 0.6118, 0.4389], ["Ta", 0.2762, 0.6108, 0.8016], ["Si", 0.8037, 0.0078, 0.5135], ["O", 0.353, 0.528, 0.2951], ["O", 0.8569, 0.0677, 0.9076], ["O", 0.8965, 0.3413, 0.2653], ["Ta", 0.4255, 0.4556, 0.5017], ["O", 0.0944, 0.5051, 0.7935], ["O", 0.3663, 0.9077, 0.372], ["O", 0.22, 0.8474, 0.483], ["Ta", 0.227, 0.1834, 0.6451], ["O", 0.407, 0.0297, 0.5588], ["Ta", 0.7004, 0.4484, 0.447], ["O", 0.6953, 0.163, 0.75], ["O", 0.7884, 0.102, 0.6655], ["O", 0.0025, 0.819, 0.5503], ["Si", 0.56, 0.491, 0.7194], ["O", 0.9533, 0.2917, 0.7402], ["Si", 0.0111, 0.5775, 0.4287], ["Si", 0.0627, 0.9804, 0.3776], ["O", 0.0317, 0.6831, 0.3049], ["Ta", 0.7044, 0.7033, 0.3825], ["H", 0.8866, 0.4659, 0.2381], ["H", 0.8763, 0.8354, 0.2461], ["H", 0.2818, 0.8618, 0.2391], ["H", 0.0501, 0.4183, 0.2968], ["H", 0.527, 0.0354, 0.8456], ["H", 0.9285, 0.1427, 0.9216], ["H", 0.3229, 0.0422, 0.8796], ["H", 0.3237, 0.9277, 0.858]]}, "definitions": "The barrier for holes is the channel's valence edge less the insulator's, and that for electrons is the insulator's conduction edge less the channel's. By our own rule, the glass's valence edge passes over one filled level for every 20 anions, which in oxides usually puts it 0.2 to 0.7 eV under the highest, and with nitrogen can put it further. Its conduction edge passes over up to as many empty levels that are spread over fewer than ten atoms.", "run_times": ["r²SCAN and HSE06 on the channel in our DFT code, 2 runs (3 to 12 atoms): 17 to 235 s each on 16 vCPUs (AMD EPYC, Intel Xeon).", "melt, quench and vibrations of the glass with PET-MAD, 6 runs (99 atoms): 1,942 to 2,043 s each on 4 vCPUs (AMD EPYC).", "r²SCAN relaxation of the glass in our DFT code, 6 runs (99 atoms): 217 to 488 s each on 16 vCPUs (AMD EPYC, Intel Xeon).", "levels of the glass in our DFT code, once with HSE06 and twice with dielectric-dependent PBE0, 6 runs (99 atoms): 219 to 528 s each on 16 vCPUs (AMD EPYC, Intel Xeon).", "melt and quench of the film with PET-MAD, 16 runs (154 atoms): 1,973 to 4,379 s each on 4 vCPUs (AMD EPYC).", "relaxation of the sheet on the film with PET-MAD and D3, 16 runs (190 atoms): 399 to 1,083 s each on 4 vCPUs (AMD EPYC).", "r²SCAN+rVV10 relaxation of the stack in our DFT code, 16 runs (190 atoms): 108 to 1,097 s each on 16 vCPUs (AMD EPYC, Intel Xeon)."]}